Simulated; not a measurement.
{"formula": "Ca3Mn(SO4)2(OH)6·3H2O", "space_group": "P6_3/mmc", "property": "magnetic ground state among collinear orders", "method": {"name": "r²SCAN+U (U = 1.7 eV on Mn)", "program": "dft", "known_error": "On oxides and halides with a U in our tests, it told rightly whether a magnet has a net moment or is an antiferromagnet in 158 of 184, missed measured ordered moments by 0.3 μB on average, and gave an order to 10 of 11 that really have none. Its competing phases and elements may have used any of our builds. Put on one zero, their energies agreed within 0.13 meV per atom in nine of ten, but about one magnetic run in fifty ended in another state."}, "notes": ["The moments are spins alone, and a site's is that within a sphere whose radius is about 0.4 of its atom's shortest bond.", "The crystal's relaxation began in space group P-62c with 70 atoms in the primitive cell, and ended within 0.03 Å of the higher symmetry of space group P6_3/mmc.", "In our tests on oxides, the gap in r²SCAN with a U missed measured ones by 0.5 eV on average, and was about as often too wide as too narrow."], "caution": "Some of these results are doubtful; see the notes after them.", "structure": {"cell": {"a": 8.484, "c": 10.794}, "sites": [["Ca", "6h", 0.1514, 0.3028, 0.25], ["Mn", "2a", 0, 0, 0], ["H", "12k", 0.156, 0.312, 0.5584], ["H", "12k", 0.4495, 0.899, 0.6808], ["S", "4f", "1/3", "2/3", 0.025], ["O", "4f", "1/3", "2/3", 0.6125], ["O", "6h", 0.5076, 0.0152, 0.25], ["O", "12k", 0.1017, 0.2034, 0.6105], ["O", "12k", 0.2381, 0.4762, 0.0683]], "relaxed_in": "r²SCAN+U (U = 1.7 eV on Mn)", "starting_structure": "a measured one from the Crystallography Open Database"}, "values": {"magnetic_order": "antiferromagnetic", "kind_of_order_is_decided_in_this_method": false, "net_moment_μB_per_formula_unit": 0.0, "site_moments_μB": {"Mn": [2.68, -2.68]}, "list_of_orders": [{"order": "spins opposed in all of the Mn–Mn pairs at 5.40 Å and 2/3 at 8.48 Å", "energy_meV_per_magnetic_atom": -0.5}, {"order": "the ground state's order (spins opposed in all of the Mn–Mn pairs at 5.40 Å and none at 8.48 Å)", "energy_meV_per_magnetic_atom": -0.5}, {"order": "spins opposed in half of the Mn–Mn pairs at 5.40 Å and 2/3 at 8.48 Å", "energy_meV_per_magnetic_atom": -0.3}, {"order": "spins opposed in half of the Mn–Mn pairs at 5.40 Å and none at 8.48 Å", "energy_meV_per_magnetic_atom": -0.3}, {"order": "parallel spins", "energy_meV_per_magnetic_atom": 0}]}, "ground_state": {"method": "r²SCAN+U", "program": "dft", "energy_above_hull_meV_per_atom": 0}, "notes_on_the_results": {"notes": ["By their coarse meshes of k-points, the list's energies can be several meV off.", "The lowest orders that were compared lie within 1 meV per magnetic atom of each other, so in this method the crystal would order only below about 10 K, if at all, unless other pairs of spins couple more strongly.", "The magnetic order is undecided, since the lowest states are too close to rank with confidence. One of them has a net moment of 3.0 μB per formula unit, and the values are for another. Spins are opposed in all of the Mn–Mn pairs at 5.40 Å. The spins form alternating (001) layers, 5.4 Å apart.", "This is the lowest state found from seven collinear starts. The list's distances and energies, per Mn, are from rougher runs with fewer k-points, on the structure relaxed from parallel spins. With the two compared states relaxed and with the full k-points, this state lies 0.5 meV per Mn below parallel spins. The order that is lowest in the list ends 0.1 meV per Mn above this one. The gap depends on the order: in r²SCAN+U and on the same k-points, another state, with a net moment of 3.0 μB per formula unit, has a gap that is 0.18 eV narrower. The list leaves out further states, from 0.0 up."]}}